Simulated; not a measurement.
{"formula": "AlNSeBr3", "space_group": "P2_1/c", "property": "refractive index and optical absorption", "method": {"name": "r²SCAN+rVV10 by independent particles, moved to HSE06's gap, without excitons, local fields, phonons or spin–orbit coupling", "program": "dft", "known_error": "In our tests on three crystals of molecules or rare-gas atoms the refractive index was 6 to 9% too high, partly because their relaxed cells are denser than the measured ones."}, "notes": ["Local fields, which are strong in a molecule or a molecular ion, would lower the index most along its bonds, and can halve the birefringence.", "The onsets rest on HSE06's gap, which is too narrow in such crystals, and leave out excitons, which lower a real edge and so take back much of that error, or reverse it. In our two tests, that gap lay 0.3 and 0.4 eV above the measured edge of absorption.", "The remaining notes are on the crystal's structure and ground state.", "In a crystal of molecules, the gap in r²SCAN+rVV10 was typically 35 to 45% narrower than by G₀W₀ in our tests."], "caution": "Some of these results are doubtful; see the notes after them.", "values": {"refractive_index_at_long_wavelengths": 2.03, "electronic_permittivity": 4.12, "refractive_index_at_589_nm": 2.21, "refractive_index_at_589_nm_by_polarisation": {"along b": 1.94, "at 28° from a": 2.15, "at 54° from c": 2.5}, "birefringence_at_long_wavelengths": 0.336, "birefringence_at_589_nm": 0.563, "abbe_number": null, "onset_of_direct_absorption_at_1_per_μm_eV": 2.71, "onset_above_band_gap_eV": 0.06, "onset_of_direct_absorption_at_10_per_μm_eV": 2.74, "direct_absorption_at_589_nm_per_μm": 0, "efficiency_of_an_ideal_solar_cell_0.5_μm_thick_by_direct_absorption_percent": 8.4}, "structure": {"cell": {"a": 7.612, "b": 9.82, "c": 9.891, "beta": 116.22}, "sites": [["Al", "4e", 0.2297, 0.1291, 0.3437], ["N", "4e", 0.1051, 0.0466, 0.4519], ["Se", "4e", 0.1591, 0.5351, 0.13], ["Br", "4e", 0.0568, 0.6718, 0.3716], ["Br", "4e", 0.384, 0.1751, 0.9547], ["Br", "4e", 0.4075, 0.5332, 0.7894]], "relaxed_in": "r²SCAN+rVV10", "starting_structure": "a calculated one from the Materials Project"}, "ground_state": {"method": "r²SCAN+rVV10", "program": "dft", "energy_above_hull_meV_per_atom": 184, "magnetic_order": "none"}, "notes_on_the_results": {"notes": ["Every transition is moved up by 0.65 eV, which makes the least direct gap 2.71 eV, as in HSE06. The band gap in HSE06 is 2.65 eV, and without phonons nothing is absorbed between the two.", "The transition across r²SCAN+rVV10's least direct gap, at Γ, is forbidden or nearly so: its Kane energy 2|p|²/m is under 0.01 eV. The first transition at that point whose mean Kane energy is 1 eV or more lies 1.82 eV higher. But absorption is strong just above that gap, so the transition across the least direct gap doesn't describe the edge.", "The polarisations' onsets lie close together: their spread, from where one reaches 1 per μm to where all do, is 0.02 eV.", "Up to 10 eV, the mean ε₂, smoothed by 0.1 eV, has peaks of 4.3 at 2.8 eV, 3.5 at 4.6 eV, 3.4 at 7.1 eV and 5.3 at 9.3 eV.", "The mean index rises by 0.3267 from 656 to 486 nm, for an Abbe number of 3.7, which doesn't count, since the crystal absorbs at or near those wavelengths.", "Sunlight (AM1.5G) offers 4.5 mA/cm² above the band gap of 2.65 eV, of which a film 500 nm thick on a mirror, with no reflection at its front, absorbs 3.9 by direct transitions. With only the radiative loss of a perfect absorber with that gap, a film's efficiency would be 8.4%.", "Spin–orbit coupling, which is left out, narrows the band gap by 0.06 eV, and may move the onsets by as much."]}, "run_times": {"this_property": ["HSE06 single point with band energies (24 atoms, 20 k-points, bands at 8 k-points): 46 s on 32 vCPUs (Intel Xeon).", "r²SCAN+rVV10 single point with independent-particle optics (24 atoms, 24 k-points, 208 bands, k·p interpolation between the k-points): 20 s on 16 vCPUs (AMD EPYC).", "r²SCAN+rVV10 single point with independent-particle optics (24 atoms, 24 k-points, 1 k-point for the optics, 44 empty bands): 13 s on 16 vCPUs (AMD EPYC).", "Together these used 33 vCPU-minutes."]}}